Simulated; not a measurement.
{"formula": "Hf2TiAl3", "space_group": "P6_3/mmc", "property": "Bader charges", "method": {"name": "r²SCAN, with Bader's analysis of the density", "program": "our DFT code", "known_error": "In our tests on over 100 crystals, our DFT code's and VASP's mean charges of an element differed by 0.01 e in the median, and by about 0.3 e at most, in perchlorates, where our DFT code's match a calculation with all the electrons."}, "notes": ["A Bader charge is not an oxidation state: in a salt it's usually smaller, and in an alloy it also counts how the atoms share the space.", "Our own script averages the atoms' charges, and gives any maximum of the density on a bond between two like atoms of a non-metal or metalloid to those atoms.", "Electrons between the atoms, as in an electride, count as an atom's unless the density has a maximum there.", "The values leave out spin–orbit coupling.", "The remaining notes are on the crystal's structure and ground state.", "r²SCAN can give a metal moments that are too large, or that the real one lacks, and can choose the wrong order."], "structure": {"cell": {"a": 5.353, "c": 8.678}, "sites": [["Hf", "4f", "1/3", "2/3", 0.0523], ["Ti", "2a", 0, 0, 0], ["Al", "6h", 0.8289, 0.6578, 0.25]], "relaxed_in": "r²SCAN", "starting_structure": "a calculated one from the Alexandria database"}, "values": {"mean_charges_e": {"Hf": 0.87, "Ti": 0.7, "Al": -0.81}, "mean_basin_volumes_Å3": {"Hf": 18.4, "Ti": 13.2, "Al": 19.2}}, "ground_state": {"method": "r²SCAN", "program": "our DFT code", "energy_above_hull_meV_per_atom": 53, "magnetic_order": "ferromagnetic"}, "run_times": {"this_property": ["Our DFT code, r²SCAN single point with Bader charges (12 atoms, 600 k-points, spin-polarised): 37 s on 16 vCPUs (AMD EPYC)."]}}